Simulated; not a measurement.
{"formula": "Sc2Mn4Ga3C3", "space_group": "C2/c", "property": "magnetic ground state among collinear orders", "method": {"name": "r²SCAN", "program": "dft", "known_error": "On metals of V to Ni other than oxides and halides in our tests, it told rightly whether a magnet has a net moment or is an antiferromagnet in 82 of 96, made strong magnets' net moments 14% too large on average, and gave moments to 13 of 22 that have no magnetic order. Its competing phases and elements may have used any of our builds. Put on one zero, their energies agreed within 0.13 meV per atom in nine of ten, but about one magnetic run in fifty ended in another state."}, "notes": ["The moments are spins alone, and a site's is that within a sphere whose radius is about 0.4 of its atom's shortest bond.", "A label such as Mn1 counts that element's sites, in the structure's order.", "The polarisation is averaged over about 0.1 eV.", "Moments that are too large can reverse the polarisation's sign, as they do in iron.", "In our tests r²SCAN made most magnetic metals' net moments too large, a few by over half. A weak moment can be several times too large, and even a large one may not be real."], "caution": "Some of these results are doubtful; see the notes after them.", "values": {"magnetic_order": "ferrimagnetic", "kind_of_order_is_decided_in_this_method": true, "net_moment_μB_per_formula_unit": 1.6, "magnetisation_T": 0.12, "site_moments_μB": {"Mn1": [2.47, -1.72], "Mn2": [2.47, -1.7]}, "spin_polarisation_at_fermi_level_percent": 0, "list_of_orders": [{"order": "the ground state's order (spins opposed in all of the Mn1–Mn2 pairs at 2.65 Å, all of the Mn2–Mn2 pairs at 2.67 Å and all of the Mn1–Mn2 pairs at 4.39 Å)", "energy_meV_per_magnetic_atom": -19.3}, {"order": "spins opposed in half of the Mn1–Mn2 pairs at 2.65 Å, half of the Mn2–Mn2 pairs at 2.67 Å and half of the Mn1–Mn2 pairs at 4.39 Å", "energy_meV_per_magnetic_atom": -7.3}, {"order": "spins opposed in all of the Mn1–Mn2 pairs at 2.65 Å, all of the Mn2–Mn2 pairs at 2.67 Å and none of the Mn1–Mn2 pairs at 4.39 Å", "energy_meV_per_magnetic_atom": -2.1}, {"order": "parallel spins", "energy_meV_per_magnetic_atom": 0}]}, "structure": {"cell": {"a": 9.025, "b": 5.211, "c": 13.058, "beta": 103.42}, "sites": [["Sc", "8f", 0.0432, 0.0813, 0.8874], ["Mn", "8f", 0.1088, 0.4088, 0.0762], ["Mn", "8f", 0.2286, 0.4206, 0.4238], ["Ga", "4e", 0, 0.4437, 0.25], ["Ga", "8f", 0.236, 0.1516, 0.2503], ["C", "4c", 0.25, 0.25, 0], ["C", "8f", 0.0875, 0.2623, 0.4998]], "relaxed_in": "r²SCAN", "starting_structure": "a calculated one from the Open Quantum Materials Database"}, "ground_state": {"method": "r²SCAN", "program": "dft", "energy_above_hull_meV_per_atom": 0}, "notes_on_the_results": {"notes": ["By their coarse meshes of k-points, the list's energies can be several meV off.", "Spins are opposed in all of the Mn1–Mn1 pairs at 2.63 Å and in all of the Mn2–Mn2 pairs at 2.63 Å.", "This is the lowest state found from 60 collinear starts. The list's distances and energies, per Mn, are from rougher runs with fewer k-points, on the structure relaxed from parallel spins. With the two compared states relaxed and with the full k-points, this state lies 41 meV per Mn below parallel spins. The list leaves out further states, from +0.8 up.", "In its magnetic order, a distortion shifts atoms by up to 0.06 Å, which is averaged out in the structure that is given."]}}